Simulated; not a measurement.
{"formula": "SrRuO3", "space_group": "Cmcm", "property": "Mössbauer parameters", "of": {"nucleus": "99Ru"}, "method": {"name": "r²SCAN", "program": "dft", "known_error": "In our tests its isomer shifts missed 11 measured ones by 0.06 mm/s on average, of a range of 1.9."}, "notes": ["The parameters are for atoms at rest. Velocities are for the γ ray of 89.4 keV. The coupling is eQVzz, for the excited level's tabulated quadrupole moment Q of +231 mb (Stone, IAEA, INDC(NDS)-0833, 2021).", "The hyperfine field rests on the calculated magnetic order, leaves out its orbital and dipolar parts, which can be as large, and isn't given as a value. In our tests on two oxides, with parallel spins, it was 0.9 and 2.9 times the measured one.", "The isomer shift is against Ru metal, from the density at the nucleus by a straight line that is fitted to the measured shifts of 11 sites. Four of those are complex ions, which we calculated in salts of our own choice. We haven't compared this nucleus's calculated couplings with measured ones.", "The gradients are those of the magnetic state, whose order, uneven filling of the orbitals or slight distortion can give a site a gradient or an asymmetry that the structure's symmetry forbids.", "The gradient at Ru depends on how its open d shell is filled, which spin–orbit coupling, left out here, can change. In our tests on four salts of Fe with nearly degenerate d orbitals, the splittings were mostly 1.6 to 3 times too large.", "The remaining notes are on the crystal's structure and ground state.", "r²SCAN can choose the wrong magnetic order, or give one to a crystal that really has none."], "caution": "The crystal's structure or ground state is in some doubt; see the notes after the results.", "structure": {"cell": {"a": 3.203, "b": 10.173, "c": 7.458}, "sites": [["Sr", "4c", 0, 0.2497, 0.25], ["Ru", "4a", 0, 0, 0], ["O", "4c", 0, 0.9441, 0.25], ["O", "8f", 0, 0.3784, 0.5447]], "relaxed_in": "r²SCAN", "starting_structure": "a calculated one from the Materials Project"}, "values": {"sites": {"Ru": {"isomer_shift_mm_per_s": -0.24, "quadrupole_coupling_mm_per_s": 0.97, "Vzz_1e21_V_per_m2": 12.5, "asymmetry": 0.1, "Vzz_axis": "at 15° to its shortest bond (to O)", "contact_hyperfine_field_T": null}}}, "ground_state": {"method": "r²SCAN", "program": "dft", "energy_above_hull_meV_per_atom": 33, "magnetic_order": "antiferromagnetic"}, "notes_on_the_results": {"notes": ["At Ru the calculation gives a contact hyperfine field of size 34.9 T.", "By Löwdin's projections, Ru's d orbitals hold 6.24 electrons, and dxy + dx²−y² − (dxz + dyz)/2 − dz² is +0.51, with z along the axis of Vzz. These counts move charge from anions to cations, so they compare only between sites with like neighbours, and to about 0.03 electron. A positive imbalance makes Vzz more positive, but uneven p orbitals, which aren't counted, often outweigh it.", "The remaining notes are on the crystal's structure and ground state.", "The crystal lies 33 meV per atom above another structure of this formula, one from the Materials Project in space group Pnma.", "Without a U, the gap in r²SCAN of a compound with moments on an open d shell can be several times too narrow.", "The ground state leaves out spin–orbit coupling, which is strong on Ru, and can change or remove the moments, and with them the order and any gap."]}, "run_times": {"this_property": ["r²SCAN single point with electric field gradients (20 atoms, 168 k-points, spin-polarised): 17 s on 16 vCPUs (AMD EPYC).", "r²SCAN single point (20 atoms, 168 k-points, spin-polarised): 22 s on 16 vCPUs (AMD EPYC).", "Together these used 10 vCPU-minutes."]}}